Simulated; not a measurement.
{"formula": "Mg3Nb2O8", "space_group": "C2/m", "property": "electric field gradients and quadrupole couplings", "method": {"name": "r²SCAN", "program": "dft", "known_error": "In our tests on 74 crystals, 83 quadrupole couplings of various elements lay typically 10% from the measured ones, and within 25% four times in five, though small ones can be far off."}, "notes": ["The gradients are for atoms at rest. Vzz is the tensor's principal value of largest size. A coupling is the size of eQVzz/h, for the isotope's tabulated quadrupole moment Q (Stone, IAEA, INDC(NDS)-0833, 2021). A site's number counts its element's sites in the structure's order.", "The remaining notes are on the crystal's structure and ground state.", "In a wide-gap oxide of Ti, V, Nb, Ta, Mo or W, the gap in r²SCAN is typically 0 to 15% below the measured edge of absorption, by our tests."], "caution": "Some of these results are doubtful; see the notes after them.", "values": {"sites": {"Mg1": {"Vzz_1e21_V_per_m2": 0.29, "asymmetry": 0.69, "isotope": "25Mg", "quadrupole_coupling_size_MHz": 1.38, "highest_NQR_line_MHz": 0.385}, "Mg2": {"Vzz_1e21_V_per_m2": -0.32, "asymmetry": 0.67, "isotope": "25Mg", "quadrupole_coupling_size_MHz": 1.54, "highest_NQR_line_MHz": 0.429}, "Nb": {"Vzz_1e21_V_per_m2": 6.91, "asymmetry": 0.99, "isotope": "93Nb", "quadrupole_coupling_size_MHz": 53.5, "highest_NQR_line_MHz": 8.17}, "O1": {"Vzz_1e21_V_per_m2": 2.03, "asymmetry": 0.39, "isotope": "17O", "quadrupole_coupling_size_MHz": 1.26, "highest_NQR_line_MHz": 0.367}, "O2": {"Vzz_1e21_V_per_m2": 1.86, "asymmetry": 0.61, "isotope": "17O", "quadrupole_coupling_size_MHz": 1.15, "highest_NQR_line_MHz": 0.325}, "O3": {"Vzz_1e21_V_per_m2": 1.77, "asymmetry": 0.95, "isotope": "17O", "quadrupole_coupling_size_MHz": 1.1, "highest_NQR_line_MHz": 0.293}}}, "structure": {"cell": {"a": 10.475, "b": 6.077, "c": 5.173, "beta": 111.57}, "sites": [["Mg", "2a", 0, 0, 0], ["Mg", "4h", 0, 0.2569, 0.5], ["Nb", "4i", 0.3113, 0, 0.8488], ["O", "4i", 0.1157, 0, 0.7447], ["O", "4i", 0.3834, 0, 0.2315], ["O", "8j", 0.1182, 0.2521, 0.2545]], "relaxed_in": "r²SCAN", "starting_structure": "a calculated one from the Alexandria database"}, "ground_state": {"method": "r²SCAN", "program": "dft", "energy_above_hull_meV_per_atom": 47, "magnetic_order": "none"}, "notes_on_the_results": {"notes": ["By Löwdin's projections, Nb's d orbitals hold 3.14 electrons, and dxy + dx²−y² − (dxz + dyz)/2 − dz² is +0.06, with z along the axis of Vzz. These counts move charge from anions to cations, so they compare only between sites with like neighbours, and to about 0.03 electron. A positive imbalance makes Vzz more positive, but uneven p orbitals, which aren't counted, often outweigh it.", "Where the asymmetry is near 1, Vzz's sign and axis say little."]}, "run_times": {"this_property": ["r²SCAN single point with electric field gradients (13 atoms, 252 k-points): 11 s on 4 vCPUs (AMD EPYC).", "r²SCAN single point (13 atoms, 252 k-points): 16 s on 4 vCPUs (AMD EPYC).", "Together these used 1.8 vCPU-minutes."]}}